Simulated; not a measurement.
{"title": "The residual resistivity of NiSi (MnP type) with Sn on sites of Si, 12.0 for each 100 of all its sites, which is 24% of its Si sites", "composition, at.%": {"Ni": 50.0, "Si": 38.0, "Sn": 12.0}, "the perfect crystal": "NiSi (MnP type), Pnma (62)", "series": ["The residual resistivity of NiSi (MnP type) with Sn on sites of Si", "The residual resistivity of NiSi (MnP type) with defects, about 12 for each 100 of all the crystal's sites", "The residual resistivity of silicides with Sn on sites of Si, about 12 for each 100 of all the crystal's sites"], "method": "The Kubo–Greenwood formula, summed by our own script on the levels and velocities of plane-wave PAW DFT in VASP 6.6.1, in r²SCAN, PBEsol and LDA, all on structures that PBEsol relaxed at 400 eV on 2×2×2 k-points. Each method has one self-consistent run on each cell, on 8 other inequivalent k-points, at 400 eV, with a Gaussian smearing of 0.1 eV and the PBE PAW datasets Si, Ni and Sn. These cells have no spin, since PBEsol, begun with parallel moments, had kept none over 0.15 μB by the end of its relaxation, though its iterations can lose weak ones. A periodic cell conducts perfectly by itself, so each one's conductivity, as a mean over directions, was summed with an added scattering rate η of 0.1 to 0.5 eV (a Lorentzian's half width), and fitted to 1/(ρ + aη) + cη. The result is the cells' mean ρ, and the extrapolation is our own. The atoms are at rest, so it leaves out phonons, as well as grain boundaries, surfaces, spin–orbit coupling and localisation beyond the cell.", "structures found by": "Three supercells of different shapes each had 96 Ni and 96 Si sites. In each, 23 random Si atoms were replaced by Sn. Each cell was shaken and relaxed on the learned potential PET-MAD, and PBEsol then relaxed its atoms and its cell. The disorder is frozen in, and wasn't annealed. We didn't calculate whether the crystal would hold so much, or would hold it in this form, so a real film may instead have other defects, clusters or a second phase.", "our tests": "We compared about 680 of our results with about 3 defects for each 100 sites, in PBEsol, with the dilute limit by another method and program, which they needn't match exactly. In hosts with ample carriers, about 530 defects with no spin gave a median of 0.99 times that limit, with four fifths between 0.78 and 1.22 times, and all between 0.3 and 2.5. Another 70 weak scatterers, whose limit is under 5 µΩ·cm, gave 0.8 to 2.3 times, and 34 that were run with spin 0.2 to 1.9. In semimetals and other hosts with few carriers, 46 gave 0.1 to 3.3 times. That leaves out the cases that we call unresolved and ten whose guests lay in another place, and no larger amount was compared. The functionals share these errors, so their spread is no bound on them.", "lab check": "This method narrowly passed its lab check on crystals. r²SCAN (or PBEsol, for three with moments) was off by a factor of 1.32 on average, where our limit for passing is 1.35, against the measured residual resistivities of 21 crystals with 2 to 26% of vacancies or solutes. It gave 0.6 to 1.3 times the measured value, but 3.5 times for one nitride whose perfect crystal is unstable. It put in the right order all ten pairs that differ only in amount, and whose measured values differ by over 20%. None had interstitials or exchanged atoms, and none was of NiAl, TiN, Ru, Mo, Rh or Ir.", "results": {"r²SCAN": {"the residual resistivity, in µΩ·cm": 28.4, "the same from each cell alone, µΩ·cm": [31.0, 26.9, 27.1], "the same from η of 0.2 to 0.6 eV, µΩ·cm": 33.6, "the same for the perfect crystal, which should give zero, µΩ·cm": 0.9, "states at the Fermi level, per eV and atom": 0.28, "the perfect crystal's states there": 0.26}, "PBEsol": {"the residual resistivity, in µΩ·cm": 28.4, "the same from each cell alone, µΩ·cm": [30.1, 27.8, 27.3], "the same from η of 0.2 to 0.6 eV, µΩ·cm": 33.7, "the same for the perfect crystal, which should give zero, µΩ·cm": 1.0, "states at the Fermi level, per eV and atom": 0.3, "the perfect crystal's states there": 0.27}, "LDA": {"the residual resistivity, in µΩ·cm": 28.1, "the same from each cell alone, µΩ·cm": [29.7, 27.5, 27.0], "the same from η of 0.2 to 0.6 eV, µΩ·cm": 33.4, "the same for the perfect crystal, which should give zero, µΩ·cm": 0.9, "states at the Fermi level, per eV and atom": 0.3, "the perfect crystal's states there": 0.27}}, "the methods' range, as % of their mean": 1, "the resistivity over the number of defects for each 100 of all the sites, µΩ·cm": {"r²SCAN": 2.4, "PBEsol": 2.4, "LDA": 2.3}, "each element's rough share of the states at the Fermi level within the atoms' spheres, in r²SCAN, %": {"Ni": 77, "Si": 14, "Sn": 9}, "the relaxed cells, in PBEsol": {"density, g/cm³": 6.96, "the perfect crystal's density, g/cm³": 6.09, "swelling over the perfect crystal with as many sites, % by volume (unsure by 0.5 points or more)": 9.3, "the largest principal strain of any cell against the perfect crystal, at equal volumes, % (unsure by up to 2 points)": 1.1, "rms move of the atoms from their sites, Å": 0.18, "shortest and typical distance from an atom of the first element to the nearest of the second, Å": {"Sn–Sn": [2.9, 3.18], "Sn–Si": [2.71, 2.86], "Sn–Ni": [2.41, 2.46], "Si–Si": [2.49, 2.71], "Si–Ni": [2.19, 2.28], "Ni–Ni": [2.43, 2.6]}}, "the first cell": {"vectors, Å": [[-0.006, 6.757, -11.55], [-10.649, -6.739, -5.77], [-10.653, 6.749, 5.764]], "atoms, Å": [["Si", -14.88, 0.76, -5.3], ["Si", -14.27, 2.5, -2.35], ["Si", -11.58, 2.44, -0.64], ["Si", -11.7, 9.22, -6.22], ["Si", -12.3, 7.58, -9.14], ["Si", -15.03, 4.36, -11.1], ["Si", -14.38, 5.98, -8.23], ["Si", -11.61, 5.86, -6.19], ["Si", -14.97, 4.26, -5.24], ["Si", -14.16, 5.87, -2.41], ["Si", -11.71, 5.92, -0.47], ["Si", -12.35, 4.21, -3.39], ["Si", -14.88, 4.16, 0.46], ["Si", -3.63, -0.95, -2.51], ["Si", -11.56, 12.75, -6.08], ["Si", -14.91, 7.62, -5.34], ["Si", -3.63, 2.49, -8.21], ["Si", -11.68, 9.26, -0.55], ["Si", -12.45, 7.62, -3.37], ["Si", -9.57, -2.55, -5.22], ["Si", -8.82, -0.88, -2.47], ["Si", -6.28, 5.83, -11.84], ["Si", -7.1, -2.45, -3.33], ["Si", -8.87, 2.45, -8.26], ["Si", -7.0, 0.74, -9.15], ["Si", -9.64, 0.9, -5.31], ["Si", -6.83, 0.75, -3.35], ["Si", -9.5, 0.77, 0.4], ["Si", -6.3, 9.27, -6.34], ["Si", -7.04, 7.6, -9.14], ["Si", -9.61, 4.28, -11.01], ["Si", -8.93, 5.99, -8.23], ["Si", -6.85, 4.23, -9.23], ["Si", -9.1, 5.93, -2.47], ["Si", -6.28, 5.88, -0.31], ["Si", -7.02, 4.34, -3.38], ["Si", -9.72, 4.28, 0.43], ["Si", -17.09, 6.0, -11.97], ["Si", -6.88, 4.22, 2.3], ["Si", -9.75, 7.64, -5.33], ["Si", -6.77, 7.61, -3.35], ["Si", -9.71, 7.59, 0.29], ["Si", -19.68, 2.45, -2.43], ["Si", -17.02, 2.7, -0.49], ["Si", -17.71, 0.95, -3.38], ["Si", -9.62, 10.92, -5.1], ["Si", -19.6, 6.0, -8.19], ["Si", -17.73, 4.23, -9.15], ["Si", -4.37, 0.81, -5.31], ["Si", -1.69, 0.77, -3.38], ["Si", -4.24, 0.8, 0.52], ["Si", -12.36, 0.88, -14.91], ["Si", -4.34, 4.26, -11.02], ["Si", -3.6, 5.92, -8.23], ["Si", -11.68, -0.84, -12.04], ["Si", -1.7, 4.24, -9.14], ["Si", -4.18, 4.19, -5.29], ["Si", -14.17, -0.83, -8.28], ["Si", -12.35, -2.58, -9.18], ["Si", -15.13, -2.52, -5.25], ["Si", -14.42, -0.76, -2.42], ["Si", -11.58, 5.97, -11.87], ["Si", -12.25, -2.4, -3.28], ["Si", -15.06, 0.83, -11.09], ["Si", -11.68, 2.6, -6.31], ["Si", -12.26, 0.88, -9.18], ["Si", -9.64, -5.87, -5.22], ["Si", -9.02, 2.67, -14.01], ["Si", -6.23, 2.6, -12.03], ["Si", -17.68, 7.68, -9.19], ["Si", -9.82, -2.59, -11.1], ["Si", -9.09, -0.88, -8.19], ["Si", -6.28, -0.88, -6.23], ["Ni", -16.06, 0.91, -1.83], ["Ni", -13.36, 2.66, -4.76], ["Ni", -10.76, 2.57, -4.1], ["Ni", -13.23, 0.78, -1.11], ["Ni", -16.0, 7.66, -7.63], ["Ni", -13.16, 2.47, 0.98], ["Ni", -10.65, 2.32, 1.49], ["Ni", -13.22, 7.45, -6.85], ["Ni", -15.98, 4.36, -7.64], ["Ni", -13.39, 6.05, -10.46], ["Ni", -10.57, 6.07, -9.77], ["Ni", -13.31, 4.41, -6.78], ["Ni", -15.75, 4.27, -1.68], ["Ni", -13.33, 5.9, -4.65], ["Ni", -10.82, 6.02, -3.96], ["Ni", -13.22, 4.17, -1.12], ["Ni", -5.37, 4.37, -13.29], ["Ni", -13.43, 5.97, 1.02], ["Ni", -10.67, 6.12, 1.61], ["Ni", -13.23, 11.18, -6.72], ["Ni", -5.21, 0.64, -7.62], ["Ni", -13.39, 9.32, -4.67], ["Ni", -10.87, 9.24, -4.05], ["Ni", -13.31, 7.6, -1.12], ["Ni", -10.53, 4.47, -13.34], ["Ni", -7.98, -0.76, -4.7], ["Ni", -5.35, -0.97, -4.03], ["Ni", -7.95, 4.2, -12.62], ["Ni", -10.57, 1.01, -7.62], ["Ni", -7.88, 2.6, -10.44], ["Ni", -5.31, 2.47, -9.8], ["Ni", -8.03, 0.65, -6.94], ["Ni", -10.52, 0.58, -1.72], ["Ni", -7.94, 2.32, -4.55], ["Ni", -5.43, 2.64, -4.09], ["Ni", -7.85, 0.58, -1.1], ["Ni", -10.69, 7.46, -7.52], ["Ni", -8.09, 2.62, 1.11], ["Ni", -5.41, 2.43, 1.74], ["Ni", -7.98, 7.61, -6.84], ["Ni", -10.53, 4.25, -7.55], ["Ni", -7.99, 5.88, -10.42], ["Ni", -5.33, 5.98, -9.72], ["Ni", -7.99, 4.21, -7.24], ["Ni", -10.74, 4.33, -1.79], ["Ni", -8.06, 6.23, -4.5], ["Ni", -5.27, 5.83, -3.97], ["Ni", -8.0, 4.52, -1.1], ["Ni", -10.68, 11.01, -7.14], ["Ni", -8.03, 5.91, 1.1], ["Ni", -16.09, -0.72, -3.94], ["Ni", -7.88, 10.94, -6.6], ["Ni", -10.8, 7.5, -1.82], ["Ni", -7.94, 9.14, -4.71], ["Ni", -16.1, 2.67, -9.96], ["Ni", -7.94, 7.29, -1.09], ["Ni", -10.66, 7.57, 3.96], ["Ni", -18.92, 2.46, -4.67], ["Ni", -15.8, 2.37, -3.98], ["Ni", -18.58, 1.02, -1.0], ["Ni", -10.72, 11.06, -1.79], ["Ni", -18.71, 5.96, -10.38], ["Ni", -16.16, 5.86, -9.71], ["Ni", -18.78, 4.33, -6.87], ["Ni", -5.27, 0.47, -1.74], ["Ni", -2.67, 2.45, -4.75], ["Ni", -0.1, 2.41, -4.05], ["Ni", -2.64, 0.51, -1.1], ["Ni", -5.32, 7.58, -7.61], ["Ni", -13.45, -4.02, -4.53], ["Ni", -10.7, -4.16, -3.89], ["Ni", -13.32, 0.69, -12.61], ["Ni", -5.1, 4.21, -7.77], ["Ni", -2.68, 5.93, -10.39], ["Ni", -10.67, -0.81, -15.47], ["Ni", -2.61, 4.21, -6.92], ["Ni", -5.31, 4.49, -1.8], ["Ni", -13.33, -0.8, -10.45], ["Ni", -10.79, -0.96, -9.76], ["Ni", -13.46, -2.42, -6.86], ["Ni", -16.09, 4.45, -13.28], ["Ni", -13.53, -1.06, -4.64], ["Ni", -10.49, -0.9, -3.98], ["Ni", -13.31, 4.62, -12.58], ["Ni", -15.89, 0.5, -7.51], ["Ni", -13.53, 2.41, -10.51], ["Ni", -10.57, 2.6, -9.69], ["Ni", -13.25, 0.81, -6.86], ["Ni", -10.62, 0.77, -13.46], ["Ni", -8.05, -4.17, -4.66], ["Ni", -16.2, 2.81, 1.78], ["Ni", -7.91, 1.15, -12.84], ["Ni", -10.52, -2.64, -7.78], ["Ni", -8.23, -1.04, -10.31], ["Ni", -15.83, 6.02, -3.96], ["Ni", -8.03, -2.49, -6.81], ["Sn", -12.31, 0.77, -3.47], ["Sn", -15.1, 0.96, 0.53], ["Sn", -14.3, 9.36, -8.12], ["Sn", -12.32, 4.27, -9.2], ["Sn", -12.08, 4.24, 2.37], ["Sn", -9.59, 0.82, -11.07], ["Sn", -6.35, 2.5, -6.44], ["Sn", -9.02, 2.52, -2.29], ["Sn", -6.35, 2.52, -0.63], ["Sn", -9.1, 9.36, -8.14], ["Sn", -6.35, 5.8, -6.27], ["Sn", -9.45, 4.28, -5.26], ["Sn", -8.96, 5.86, 3.45], ["Sn", -9.05, 9.18, -2.39], ["Sn", -17.02, 2.49, -6.29], ["Sn", -17.09, 6.02, -6.19], ["Sn", -3.74, 2.43, -2.37], ["Sn", -11.75, -4.2, -6.25], ["Sn", -14.37, 2.67, -13.76], ["Sn", -11.68, 2.63, -12.11], ["Sn", -11.57, -0.91, -6.3], ["Sn", -14.43, 2.51, -8.13], ["Sn", -17.52, 4.12, -3.35]]}, "run_times": ["relaxations with the learned potential PET-MAD, and not DFT, 4 runs (192 atoms): 35 to 45 s each on 4 vCPUs (AMD EPYC).", "PBEsol test for moments, in VASP, 4 runs (192 atoms): 892 to 2,165 s each on 32 vCPUs (AMD EPYC).", "PBEsol relaxation, in VASP, 6 runs (192 atoms): 423 to 8,057 s each on 32 vCPUs (AMD EPYC, Intel Xeon).", "r²SCAN single point with optical matrix elements, in VASP, 6 runs (192 atoms): 1,381 to 2,912 s each on 32 vCPUs (AMD EPYC, Intel Xeon).", "PBEsol single point with optical matrix elements, in VASP, 6 runs (192 atoms): 1,227 to 2,004 s each on 32 vCPUs (AMD EPYC, Intel Xeon).", "LDA single point with optical matrix elements, in VASP, 6 runs (192 atoms): 884 to 2,322 s each on 32 vCPUs (AMD EPYC, Intel Xeon)."]}